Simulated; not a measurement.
{"defect": "a dangling bond on Si, backed by two Si and one Ge (a model of the Pb1 centre)", "passivant": "OH", "place": "1.0 Å into the Si₀.₇₅Ge₀.₂₅ from interface 1, strained Si₀.₇₅Ge₀.₂₅(001) under SiO₂", "stack": "SiO₂ on strained Si₀.₇₅Ge₀.₂₅(001)", "series": ["one dangling bond's passivants (at H109, a dangling bond on Si, backed by two Si and one Ge (a model of the Pb1 centre)) in a stack of SiO₂ on strained Si₀.₇₅Ge₀.₂₅(001), by the passivant", "OH on the dangling bonds in a stack of SiO₂ on strained Si₀.₇₅Ge₀.₂₅(001)"], "model": "The clean cell has 208 atoms and is 10.9 × 10.9 Å in the plane. It repeats 18 Å of Si₀.₇₅Ge₀.₂₅ and 12 Å of amorphous SiO₂, with no vacuum. In the plane the Si₀.₇₅Ge₀.₂₅ has r²SCAN's lattice constant of Si (a = 5.444 Å). The alloy is ordered, but its atoms that bond to the film's anions are all Si, and so are those that bear H. Its band edges are those of a 16-atom cell of another order, which in r²SCAN lay within 0.06 eV (about 10% of the gap) of the mean of six random 64-atom ones. The film is one small, fully bonded network of about 2.2 g/cm³, which stands in for the glass. The channel's atoms with one, two and three bonds to O number 2, 5 and 2 at interface 1, and 2, 5 and 0 at interface 2. The cell has the bonds of a model of SiO₂ on Si(001). That is one of 48 networks that were annealed by switching bonds under a model of springs, with six H atoms on chosen sorts of site. The learned potential PET-MAD relaxed the lowest, and r²SCAN chose among eight for a low energy, a clean gap, a small field in the channel and a usual density. The cell was aged until 47 anneals and pushes with PET-MAD proposed nothing that r²SCAN put 0.01 eV lower. r²SCAN then relaxed its atoms and its period. A real interface has many local structures, and this is only one. The disorder of so small a cell leaves a built-in field of about 0.5 V/nm in the film, in HSE06, which shifts its levels with depth. The alloy's order has two planes of pure Si and two of half Ge in turn, which a trend with depth will follow. The three planes beside interface 2 have no Ge.", "method": "Plane-wave PAW DFT in our DFT code, with waves that fade out about a cutoff of 510 eV and end at 561, the one k-point (¼, ¼, ¼) and 0.01 eV of Gaussian smearing. The meta-GGA r²SCAN and the screened hybrid HSE06 each relaxed all the atoms, at a fixed lattice. The learned potential PET-MAD, which knows no charge, relaxed 12 starts of the bare defect and 50 with the passivant, and proposed their forms. Rough neutral single points, and then the relaxed states' orbitals, suggested which charges could be stable with the Fermi level between about -1.6 and 2.5 eV on HSE06's scale below. No charge past ±4 was tried, nor past ±2 in a cell that differs from the clean one only by an O atom or an added H. r²SCAN relaxed the likeliest forms, and any that were built by rule, with the charge +1, 0 or −1 when bare and 0 with the passivant. In each charge that the passivated one held, it also relaxed any new form among the lowest two that another learned potential found from those forms and 32 or more distortions. For the passivated defect that search had two rounds, whose starts and forms are counted together, repeats included. The second had more and other distortions, and handed up to twice as many forms to r²SCAN. HSE06 relaxed the lowest of them, and further starts. Each charge's lowest state was then solved again with a free spin and a search for lower electronic states. A charge counts only if it stays at the defect, and its periodic images are removed by this study's own solution of Komsa and Pasquarello's model for layered dielectrics. The single points are only of the charges that HSE06 holds. So small a cell can't show a shallow level. A layer's band edges are calculated apart, in the same functional on a k-mesh, and lined up by the potential at its inner atoms. They are the bulk material's, and lack a thin layer's confinement, though a monolayer's are those of the lone sheet. A crystal's have r²SCAN's shift from spin–orbit coupling, which nothing else has, and a glass's lie in the tails of its bands. No energy has vibrations or temperature.", "known_errors": "Against 10 measured activation energies of H₂'s reaction with dangling bonds and of the H's loss, with zero-point terms, HSE06 was 0.35 eV off on average (16% of their size). That missed our marks, but beat predicting no change between like cases. The others' mean misses were: HISS 0.36 eV (17%), r²SCAN 0.39 eV (18%). At the Si and Ge of a channel, its barriers counted from H₂ in the gas were on average 0.33 eV too low (21%), and its energies to free an H atom 0.48 eV too high (18%). Some of the measured barriers count from H₂ dissolved in the oxide, which could move that first error by 0.1 eV (6%) either way. Those are all in Si, SiGe, SiC or SiO₂, and no other material's, passivant's or step's energy was checked. r²SCAN's anharmonic X–H stretches were on average 2.6% from 12 measured ones, some of them on free surfaces. That failed our check, as it did no better between like cases than predicting no change. Against 10 measured levels of dangling bonds at Si and SiC under SiO₂, HSE06 was 0.58 eV off on average (28% of the gap). That failed our check, as it did no better between like cases than predicting no change. On Si its +1/0 levels were on average 0.31 eV too low (28%), and its 0/−1 levels 0.13 eV too high (12%). On SiC those of a C adatom over a second-layer C, which may not be the measured centre, were 2.01 eV too high (62%). Against 46 measured levels of main-group defects in bulk crystals, placed in the middle of such stacks' channels, HSE06 gave a value for 43, and was 0.13 eV off on average (7% of the gap). That missed our marks, but beat predicting no change between like cases. Against 24 measured levels of transition metals placed likewise, HSE06 was 0.18 eV off on average (13% of the gap). That passed our check. Against 9 measured levels in insulators, which are less surely assigned, HSE06 gave a value for 7, and was 0.54 eV off on average (8% of the insulator's calculated gap), mostly too low. That missed our marks, but beat predicting no change between like cases. Against 36 measured valence offsets at insulators, HSE06 was 0.73 eV off on average (36% of their size), mostly too low. That missed our marks, but beat predicting no change between like cases. HSE06's isotropic hyperfine couplings were a median of 22% from 9 measured ones. That missed our marks, but beat predicting no change between like cases. A 4×4 k-mesh moved r²SCAN's formation energies of seven defects by up to 0.03 eV (about 1%) in a stack on Si that is 12 Å wide, and a Si vacancy's by 0.18 eV (about 5%) in one of 11 Å. The search for forms had one round unless the method says two, and it can miss a lower one, above all in a glass. After one round, a harder search put some charge over 0.1 eV lower in r²SCAN in 18 of 70 random defects, by 0.55 eV on average (19% of those formation energies) and up to 1.3. After two, a third round did so in 8 of 50 others, by 0.47 eV on average (23% of those formation energies) and up to 1.0. A state with fewer than two unpaired electrons had our DFT code's light search for lower electronic states, and its standard one lowered none of 180 such states. In 139 defects, VASP's r²SCAN levels on the same structures differed by 0.02 eV on average (0.8% of the first layer's HSE06 gap). In 73 cases drawn at random, a wider search from another seed found a passivated form over 0.1 eV lower in r²SCAN for 21, by up to 3.44 eV (74% of its binding energy). In 69 cases, VASP's r²SCAN binding energy on the same structures differed by 0.03 eV on average (0.5%).", "notes": ["The stack was built round an H atom at this site, so a larger passivant may have less room than one that was there as the insulator grew.", "In each charge the search preferred forms in which the passivant stays as a cap on that atom. One with other bonds can be lower.", "Bare: At a level outside the gap of Si₀.₇₅Ge₀.₂₅, one of the two charges would in time give its carrier to those bands. It stays at the defect here, since this thin cell's gap is wider or its own atoms hold it.", "With the passivant: No other charge was run, as no form had an orbital at the defect that could take one in that range. This cell can't show a shallow level.", "With the passivant: The defect may have further levels in its own layer's wider gap, since a charge whose orbital lies in the bands of Si₀.₇₅Ge₀.₂₅ can't be kept on it here.", "With the passivant: In charge 0 it lies 0.2 Å into the amorphous SiO₂ from interface 1, strained Si₀.₇₅Ge₀.₂₅(001) under SiO₂."], "conventions": "Edges, levels and orbitals count from each functional's own valence edge of Si₀.₇₅Ge₀.₂₅, where that layer comes nearest to the bare defect. A built-in field makes that edge vary with depth, which moves any energy that changes the charge. A binding energy is what it takes to remove the passivant, and a reaction energy is negative where passivation gives energy off. An energy at an edge or at mid-gap has the Fermi level there in Si₀.₇₅Ge₀.₂₅, and each defect in its lowest held charge. Atoms keep their numbers in the clean stack, added ones follow those, and z runs across the layers. Each near atom is at its periodic image nearest the defect, so a bond may cross the cell's edge. An IAO charge is an atom's charge in our DFT code's intrinsic atomic orbitals.", "band_edges_eV": {"HSE06": {"Si₀.₇₅Ge₀.₂₅": {"valence": 0.0, "conduction": 0.91}, "amorphous SiO₂": {"valence": -3.74, "conduction": 3.73}}, "HISS": {"Si₀.₇₅Ge₀.₂₅": {"valence": 0.0, "conduction": 1.17}, "amorphous SiO₂": {"valence": -4.27, "conduction": 4.28}}, "TASK": {"Si₀.₇₅Ge₀.₂₅": {"valence": 0.0, "conduction": 0.84}, "amorphous SiO₂": {"valence": -3.57, "conduction": 4.93}}, "r²SCAN": {"Si₀.₇₅Ge₀.₂₅": {"valence": 0.0, "conduction": 0.57}, "amorphous SiO₂": {"valence": -3.14, "conduction": 3.22}}, "G₀W₀ from HSE06, in the bulk crystal, on HSE06's scale, with no like correction to the defect's levels": {"known_error": "G₀W₀'s edges aren't shown to be better than the hybrids'. It has no vertex terms or vibrations, its gap of Si is 1.41 eV, or 26% over the 1.12 measured at room temperature, and a start from r²SCAN made seven crystals' gaps 6 to 15% narrower.", "Si₀.₇₅Ge₀.₂₅": {"valence": -0.55, "conduction": 0.63}}}, "binding_energy_eV": {"against a free OH radical": {"with both in charge 0": {"HSE06": 4.2, "HISS": 4.27, "r²SCAN": 4.31}, "at the valence edge": {"HSE06": 4.2, "HISS": 4.27, "r²SCAN": 4.31}, "at mid-gap": {"HSE06": 4.2, "HISS": 4.27, "r²SCAN": 4.31}, "at the conduction edge": {"HSE06": 4.08, "HISS": 4.2, "r²SCAN": 4.3}}}, "reaction_energy_at_mid-gap_eV": {"exchanging atoms with O₂ molecules and H₂ molecules": {"HSE06": -3.81, "HISS": -4.04, "r²SCAN": -3.86}, "from H₂O, giving off 1/2 H₂": {"HSE06": -1.2, "HISS": -1.28, "r²SCAN": -1.38}}, "effect on the gap of Si₀.₇₅Ge₀.₂₅": {"bare, it has a deep level in the gap; with the passivant, it is neutral across the gap": ["HSE06", "HISS", "r²SCAN"]}, "lowest_held_charges_as_the_Fermi_level_rises_through_that_gap": {"bare": {"HSE06": ["0", "−1"], "HISS": ["0", "−1"], "TASK": ["0", "−1"], "r²SCAN": ["0", "−1"]}, "passivated": {"HSE06": ["0"], "HISS": ["0"], "r²SCAN": ["0"]}}, "charge_transition_levels_eV": {"bare": {"+1/0": {"HSE06": -0.12, "HISS": -0.05, "TASK": -0.42, "r²SCAN": -0.34}, "0/−1": {"HSE06": 0.79, "HISS": 1.11, "TASK": 0.63, "r²SCAN": 0.56}}, "passivated": "No deep level was found."}, "agreement_of_the_functionals": {"spread_of_the_binding_energy_at_mid-gap": "0.11 eV, or 3% of HSE06's binding energy", "all_give_the_reaction_with_the_elements_one_sign": true, "all_give_one_effect_on_the_gap": true}, "bare_at_mid-gap_in_HSE06": [{"charge": "0", "net_spin_moment_mu_B": 1, "atoms": [{"atom": "Si102", "bonds_angstrom": {"Si94": 2.317, "Si97": 2.336, "Ge91": 2.355}, "bond_angles_degrees": [108.2, 108.4, 113.1], "iao_charge": -0.09, "iao_charge_in_the_clean_stack": 0.02}], "largest_move_of_a_host_atom_angstrom": {"within 5 Å": 0.11, "beyond": 0.06}, "hirshfeld_spins": {"Si102": 0.57}, "hyperfine_couplings_MHz": [{"atom": "Si102", "isotope": "Si-29", "isotropic": -332.4, "principal_values": [-475.3, -261.7, -260.3]}, {"atom": "Si81", "isotope": "Si-29", "isotropic": -33.1, "principal_values": [-42.6, -29.4, -27.5]}, {"atom": "Si86", "isotope": "Si-29", "isotropic": -21.9, "principal_values": [-31.5, -17.6, -16.7]}, {"atom": "Si97", "isotope": "Si-29", "isotropic": -15.6, "principal_values": [-22.4, -13.3, -11.1]}], "localised_orbitals": [{"eV": -0.49, "spin": "up", "filling": 1.0, "share_on_the_near_atoms": 0.43, "largest_shares": {"Si102": 0.21, "Ge91": 0.04, "Si81": 0.04, "Si94": 0.03}}, {"eV": 1.13, "spin": "down", "filling": 0.0, "share_on_the_near_atoms": 0.51, "largest_shares": {"Si102": 0.27}}], "included_correction_for_periodic_images_eV": 0.0}], "passivated_in_HSE06": [{"charge": "0", "net_spin_moment_mu_B": 0, "atoms": [{"atom": "O209", "bonds_angstrom": {"H210": 0.965, "Si102": 1.638}, "bond_angles_degrees": [119.1], "iao_charge": -0.83}, {"atom": "H210", "bonds_angstrom": {"O209": 0.965}, "iao_charge": 0.38}, {"atom": "Si102", "bonds_angstrom": {"O209": 1.638, "Si97": 2.334, "Si94": 2.35, "Ge91": 2.387}, "bond_angles_degrees": [89.9, 106.9, 110.7, 112.7, 117.6, 118.1], "iao_charge": 0.5, "iao_charge_in_the_clean_stack": 0.02}], "new_bonds_angstrom": {"Si102–O209": 1.64, "O209–H210": 0.96}, "largest_move_of_a_host_atom_angstrom": {"within 5 Å": 0.17, "beyond": 0.05}, "included_correction_for_periodic_images_eV": 0.0, "near_atoms_angstrom": {"O209": [0.21, -0.02, 0.43], "H210": [-0.68, 0.19, 0.75], "Si102": [0.47, -0.16, -1.18], "O152": [-2.17, 0.87, 0.95], "Si97": [2.12, -1.76, -0.77], "Si94": [-1.3, -1.0, -2.5], "O191": [-0.14, 2.83, 0.99], "O197": [1.64, -2.51, 0.58], "Ge91": [1.37, 1.71, -2.34], "Si125": [-1.72, 2.45, 1.19], "O171": [-2.87, -1.59, 0.23], "Si138": [1.28, -2.41, 2.15], "O177": [1.91, -1.06, 2.72], "Si123": [-3.4, -0.22, 0.9], "O173": [-0.32, -2.47, 2.5], "O108": [3.61, -1.11, -0.78], "O107": [2.38, -2.9, -1.89], "O201": [-1.96, 2.7, 2.79], "O188": [-3.84, -0.52, 2.41], "Si86": [-0.05, -2.36, -3.93], "Si81": [2.75, 0.39, -3.77]}}], "hydrogen's_vibrations_in_r²SCAN": {"charge": "0", "stretches_with_only_that_bond's_atoms_moving_per_cm": [{"bond": "O209–H210", "length_angstrom": 0.967, "with_H": {"harmonic": 3595, "anharmonic_fundamental": 3334}, "with_D": {"harmonic": 2617, "anharmonic_fundamental": 2479}}]}, "run_times": ["r²SCAN relaxation in our DFT code, 16 runs (207 to 209 atoms): 37 to 190 s each on 16 vCPUs (AMD EPYC).", "search of the defect's forms with the learned potential PET-MAD, 3 runs (207 to 209 atoms): 171 to 402 s each on 16 vCPUs (AMD EPYC).", "r²SCAN single point with a search for lower states in our DFT code, 5 runs (207 to 209 atoms): 97 to 159 s each on 16 vCPUs (AMD EPYC).", "r²SCAN rough single points on the proposed forms in our DFT code, 6 runs (207 to 209 atoms): 13 to 101 s each on 16 vCPUs (AMD EPYC).", "HSE06 relaxation in our DFT code, 5 runs (207 to 209 atoms): 185 to 559 s each on 16 vCPUs (AMD EPYC, AMD EPYC 9755).", "HSE06 single point with a search for lower states in our DFT code (208 atoms): 34 s on one H100.", "HSE06 single point with a search for lower states in our DFT code, 3 runs (207 atoms): 29 to 36 s each on one H200.", "HISS single point with a search for lower states in our DFT code, 4 runs (207 to 208 atoms): 46 to 76 s each on one H200.", "TASK single point with a search for lower states in our DFT code, 4 runs (207 to 208 atoms): 89 to 155 s each on 16 vCPUs (AMD EPYC).", "relaxations with a learned potential, and not DFT, 2 runs (209 atoms): 8 to 13 s each on one shared H100.", "HSE06 single point with a search for lower states in our DFT code (209 atoms): 1,154 s on 32 vCPUs (Intel Xeon).", "HISS single point with a search for lower states in our DFT code (209 atoms): 744 s on 32 vCPUs (AMD EPYC).", "r²SCAN displacements of hydrogen in our DFT code (209 atoms): 334 s on 16 vCPUs (AMD EPYC)."]}